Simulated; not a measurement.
{"formula": "ScPd6Zn3", "space_group": "P2_1/m", "property": "plasma frequency and Fermi velocity", "method": {"name": "r²SCAN", "program": "The DFT code and BoltzTraP2 26.3.1", "known_error": "In our tests on 28 metals, its plasma frequencies missed the measured ones by 13% in the median and were mostly too high, most of all in the magnets Fe and FeSn, at 1.7 and 2.6 times the measured."}, "notes": ["BoltzTraP2 interpolated the bands from 3968 irreducible k-points. The sums over the Fermi surface are at 300 K, without spin–orbit coupling. The plasma frequency is Drude's, unscreened. All electrons are taken to have one mean free path λ, which isn't calculated. Correlations that make electrons heavier are left out."], "values": {"plasma_frequency_eV": 3.64, "rms_fermi_velocity_1e5_m_per_s": 5.42, "resistivity_times_mean_free_path_1e-16_ohm_m2": 21.3, "lowest_plasma_frequency_eV": 2.83, "highest_plasma_frequency_eV": 4.05, "resistivity_times_mean_free_path_along_best_axis_1e-16_ohm_m2": 18.1, "resistivity_times_mean_free_path_along_worst_axis_1e-16_ohm_m2": 31.3}, "structure": {"cell": {"a": 8.125, "b": 4.092, "c": 8.972, "beta": 97.3}, "sites": [["Sc", "2e", 0.0617, 0.25, 0.3796], ["Pd", "2e", 0.1675, 0.25, 0.7128], ["Pd", "2e", 0.3766, 0.25, 0.3087], ["Pd", "2e", 0.5392, 0.25, 0.8997], ["Pd", "2e", 0.7342, 0.25, 0.4835], ["Pd", "2e", 0.8477, 0.25, 0.787], ["Pd", "2e", 0.9338, 0.25, 0.0886], ["Zn", "2e", 0.2479, 0.25, 0.0221], ["Zn", "2e", 0.4504, 0.25, 0.6043], ["Zn", "2e", 0.6513, 0.25, 0.1876]], "relaxed_in": "r²SCAN", "starting_structure": "a calculated one from the Alexandria database"}, "ground_state": {"method": "r²SCAN", "program": "dft", "energy_above_hull_meV_per_atom": 45, "magnetic_order": "none"}, "notes_on_the_results": {"notes": ["The plasma frequency is 4.05 eV at 13° from [101], 3.93 along b and 2.83 at 8° from [10−1], with a root mean square of 3.64. On their own k-mesh, these sums have 0.26 states per eV and atom at the Fermi level.", "The resistivity times λ is 18.1 × 10⁻¹⁶ Ω m² at 14° from [101], 18.7 along b and 31.3 at 9° from [10−1], with a harmonic mean of 21.3."]}, "run_times": {"this_property": ["r²SCAN single point with band energies, 17 runs (20 atoms, 150 k-points): from 37 s (bands at 77 k-points) to 2.1 min (bands at 567 k-points) on 16 vCPUs (Intel Xeon), summing to 24 min.", "BoltzTraP2, band interpolation and Boltzmann transport, 4 runs (20 atoms): from 4 s (6 bands, 77 irreducible k-points) to 10 s (8 bands, 1,446 irreducible k-points) on 4 vCPUs (AMD EPYC), summing to 23 s.", "BoltzTraP2, band interpolation and Boltzmann transport (20 atoms, 8 bands, 3,968 irreducible k-points): 38 s on 32 vCPUs (Intel Xeon).", "Together these used 6.7 vCPU-hours."]}}